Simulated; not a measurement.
{"formula": "CaLa3In4", "space_group": "P4/mmm", "property": "relaxed structure and formation energy", "method": {"name": "r²SCAN", "program": "dft", "known_error": "On alloys and other crystals with few anions or none in our tests, it missed measured formation enthalpies by 0.05 eV per atom and volumes by 1.5% on average. Its competing phases and elements may have used any of our builds. Put on one zero, their energies agreed within 0.13 meV per atom in nine of ten, but about one magnetic run in fifty ended in another state."}, "notes": ["A learned potential took the relaxation's first steps, and DFT finished it. No distortion of lower symmetry was looked for, except any that an order of spins or orbitals brings, so the crystal may be unstable against one.", "The hull is built from a list of measured and predicted phases of these elements, in the same method. Most of those were relaxed by a learned potential and then loosely by DFT, which in a few left the potential's cell as it was.", "The states at the Fermi level are averaged over about 0.1 eV.", "A label such as La1 counts that element's sites, in the structure's order.", "The formation energy is relative to fcc Ca, double hcp La and tetragonal In.", "Our list of phases has no other structure of this formula, so none was compared."], "caution": "Some of these results are doubtful; see the notes after them.", "values": {"formation_energy_eV_per_atom": -0.621, "energy_above_hull_meV_per_atom": 21, "cohesive_energy_eV_per_atom": 3.55, "band_gap_eV": 0.0, "states_at_fermi_level_per_eV_per_atom": 0.66, "unenhanced_sommerfeld_coefficient_mJ_per_K2_per_mol_of_atoms": 1.56, "density_g_per_cm3": 6.29, "volume_Å3_per_atom": 30.22, "magnetic_order": "ferromagnetic", "kind_of_order_is_decided_in_this_method": false, "net_moment_μB_per_formula_unit": 0.47, "dimensions_of_bonding": 3, "is_polar": false, "nearest_neighbours_Å": {"Ca–In": 3.29, "La–In": 3.43}, "neighbours": {"Ca": "8 In at 3.29 Å and 4 Ca at 3.83 Å", "La1": "8 In at 3.45 Å and 4 La at 3.83 Å", "La2": "8 In (4 at 3.43 and 4 at 3.45 Å) and 4 La at 3.83 Å", "In1": "4 Ca at 3.29 Å, 4 La at 3.45 Å and 1 In at 3.72 Å", "In2": "8 La (4 at 3.43 and 4 at 3.45 Å)"}, "shortest_distances_of_other_pairs_Å": {"Ca–La": 3.99}, "lowest_mixture_of_other_formulas": [{"formula": "LaIn", "space_group": "I4/mmm", "share_of_atoms": 0.75, "formation_energy_eV_per_atom": -0.66, "structure_is_from": "our own calculations"}, {"formula": "CaIn", "space_group": "I4/mmm", "share_of_atoms": 0.25, "formation_energy_eV_per_atom": -0.586, "structure_is_from": "the Materials Project"}], "energy_above_that_mixture_meV_per_atom": 21}, "structure": {"cell": {"a": 3.831, "c": 16.469}, "sites": [["Ca", "1a", 0, 0, 0], ["La", "1b", 0, 0, 0.5], ["La", "2g", 0, 0, 0.2426], ["In", "2h", 0.5, 0.5, 0.1128], ["In", "2h", 0.5, 0.5, 0.3705]], "relaxed_in": "r²SCAN", "before_relaxation": {"source": "a calculated one from the Alexandria database", "space_group": "P4/mmm", "cell": {"a": 3.8, "c": 16.762}, "sites": [["Ca", "1a", 0, 0, 0], ["La", "1b", 0, 0, 0.5], ["La", "2g", 0, 0, 0.2432], ["In", "2h", 0.5, 0.5, 0.1153], ["In", "2h", 0.5, 0.5, 0.3711]]}}, "notes_on_the_results": {"notes": ["The relaxed crystal is itself among the listed phases, one from Alexandria.", "The magnetic order is undecided, since the lowest states are too close to rank with confidence. DFT often gives a metal weak moments that the real one lacks, so this one's may not be real."]}, "run_times": {"relaxation_and_ground_state": ["The learned potential PET-MAD, first guess at the structure, which DFT may not use (8 atoms): 8 s on 4 vCPUs (AMD EPYC).", "r²SCAN single point, 10 runs (8 atoms): from 9 s (196 k-points, light settings) to 51 s (243 k-points, spin-polarised, light settings) on 4 vCPUs (AMD EPYC), summing to 3.4 min.", "r²SCAN single point, 6 runs (spin-polarised): from 8 s (16 atoms, 100 k-points, light settings) to 53 s (8 atoms, 507 k-points) on 16 vCPUs, summing to 2.1 min.", "r²SCAN relaxation, 2 runs (8 atoms, 196 k-points, spin-polarised): 67 s (8 steps) and 95 s (9 steps) on 16 vCPUs (AMD EPYC).", "r²SCAN single point with band energies, 2 runs (8 atoms, 507 k-points, bands at 111 k-points, spin-polarised): 25 to 42 s each on 16 vCPUs (AMD EPYC).", "Together these used 1.8 vCPU-hours."]}}